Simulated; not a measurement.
{"formula": "Sr5Cu2In", "space_group": "I4/mcm", "property": "Bader charges", "method": {"name": "r²SCAN, with Bader's analysis of the density", "program": "our DFT code", "known_error": "In our tests on over 100 crystals, our DFT code's and VASP's mean charges of an element differed by 0.01 e in the median, and by about 0.3 e at most, in perchlorates, where our DFT code's match a calculation with all the electrons."}, "notes": ["Sites are numbered by element in the order of the structure's list, and are given only where an element's atoms differ by 0.05 e or more.", "A Bader charge is not an oxidation state: in a salt it's usually smaller, and in an alloy it also counts how the atoms share the space.", "Our own script averages the atoms' charges, and gives any maximum of the density on a bond between two like atoms of a non-metal or metalloid to those atoms.", "Electrons between the atoms, as in an electride, count as an atom's unless the density has a maximum there."], "structure": {"cell": {"a": 8.426, "c": 15.752}, "sites": [["Sr", "4c", 0, 0, 0], ["Sr", "16l", 0.1734, 0.6734, 0.1401], ["Cu", "8h", 0.3974, 0.8974, 0], ["In", "4a", 0, 0, 0.25]], "relaxed_in": "r²SCAN", "starting_structure": "a calculated one from the Alexandria database"}, "values": {"mean_charges_e": {"Sr": 1.16, "Cu": -1.55, "In": -2.72}, "charges_of_unlike_sites_e": {"Sr1": 1.11, "Sr2": 1.18}, "mean_basin_volumes_Å3": {"Sr": 25.9, "Cu": 39.1, "In": 71.7}}, "ground_state": {"method": "r²SCAN", "program": "our DFT code", "energy_above_hull_meV_per_atom": 34, "magnetic_order": "none"}, "run_times": {"this_property": ["Our DFT code, r²SCAN single point with Bader charges (16 atoms, 200 k-points): 22 s on 16 vCPUs (Intel Xeon)."]}}